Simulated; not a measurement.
{"formula": "VWO4", "space_group": "Pna2_1", "property": "relaxed structure and formation energy", "method": {"name": "r²SCAN+U (U = 1 eV on V and 3 eV on W)", "program": "dft", "known_error": "On oxides and halides with a U in our tests, it missed measured formation enthalpies by 0.03 eV per atom and volumes by 1% on average. Its competing phases and elements may have used any of our builds. Put on one zero, their energies agreed within 0.13 meV per atom in nine of ten, but about one magnetic run in fifty ended in another state."}, "notes": ["A learned potential took the relaxation's first steps, and DFT finished it. No distortion of lower symmetry was looked for, except any that an order of spins or orbitals brings, so the crystal may be unstable against one.", "The values with spin–orbit coupling rest on a further run, with no atom moved and the spins started along c. All the others leave it out.", "The hull is built from a list of measured and predicted phases of these elements, in the same method. Most of those were relaxed by a learned potential and then loosely by DFT, which in a few left the potential's cell as it was.", "The energies of the metals with a U, and of O₂, F₂ and Cl₂, each have a shift that is fitted to measured formation enthalpies.", "A label such as O1 counts that element's sites, in the structure's order.", "The formation energy is relative to V's fitted energy, W's fitted energy and O₂'s fitted energy.", "The formation energy isn't corrected for spin–orbit coupling.", "The gap in r²SCAN+U may be too narrow, but a U on Mo or W can also open a gap in a crystal that is really a metal.", "The magnetic orders were compared without spin–orbit coupling, which is strong on W, and can change which is lowest.", "r²SCAN+U can choose the wrong magnetic order, or give one to a crystal that really has none."], "caution": "Some of these results are doubtful; see the notes after them.", "structure": {"cell": {"a": 4.9, "b": 11.558, "c": 4.509}, "sites": [["V", "4a", 0.2492, 0.1865, 0], ["W", "4a", 0.2469, 0.9278, 0.0039], ["O", "4a", 0.072, 0.0585, 0.7689], ["O", "4a", 0.077, 0.3131, 0.759], ["O", "4a", 0.0796, 0.5571, 0.7312], ["O", "4a", 0.0883, 0.8173, 0.7508]], "relaxed_in": "r²SCAN+U (U = 1 eV on V and 3 eV on W)", "before_relaxation": {"source": "a calculated one from the Materials Project", "space_group": "P1", "cell": {"a": 4.577, "b": 5, "c": 11.849, "alpha": 89.44, "beta": 89.97, "gamma": 89.69}, "sites": [["V", "1a", 0, 0, 0], ["V", "1a", 0.0006, 0.502, 0.1258], ["V", "1a", 0.4992, 0.5079, 0.6255], ["V", "1a", 0.502, 0.007, 0.4993], ["W", "1a", 0.0015, 0.0053, 0.7418], ["W", "1a", 0.0061, 0.5016, 0.3849], ["W", "1a", 0.502, 0.5025, 0.886], ["W", "1a", 0.506, 0.0061, 0.2402], ["O", "1a", 0.2228, 0.1669, 0.8665], ["O", "1a", 0.2316, 0.6732, 0.2586], ["O", "1a", 0.2423, 0.6706, 0.0016], ["O", "1a", 0.2501, 0.16, 0.1305], ["O", "1a", 0.2503, 0.168, 0.6288], ["O", "1a", 0.2585, 0.6779, 0.502], ["O", "1a", 0.2632, 0.6844, 0.7503], ["O", "1a", 0.2734, 0.1823, 0.3735], ["O", "1a", 0.7294, 0.8331, 0.3711], ["O", "1a", 0.7396, 0.3256, 0.7501], ["O", "1a", 0.7469, 0.348, 0.4997], ["O", "1a", 0.7545, 0.8464, 0.6289], ["O", "1a", 0.7585, 0.8324, 0.1264], ["O", "1a", 0.7656, 0.3324, 0.0021], ["O", "1a", 0.7742, 0.3252, 0.2564], ["O", "1a", 0.7804, 0.8383, 0.8661]]}}, "values": {"formation_energy_eV_per_atom": -2.284, "energy_above_hull_meV_per_atom": 48, "band_gap_eV": 0.29, "gap_is_direct": false, "least_direct_gap_eV": 0.35, "density_g_per_cm3": 7.77, "volume_Å3_per_atom": 10.64, "magnetic_order": "ferromagnetic", "kind_of_order_is_decided_in_this_method": true, "net_moment_μB_per_formula_unit": 3.0, "band_gap_with_spin_orbit_eV": 0.35, "dimensions_of_bonding": 3, "is_polar": false, "nearest_neighbours_Å": {"W–O": 1.88, "V–O": 1.94}, "neighbours": {"V": "6 O at 1.94 to 2.05 Å [VO₆ octahedron, angles 84 to 96°]", "W": "6 O at 1.88 to 2.05 Å [WO₆ octahedron, angles 84 to 95°]", "O1": "2 W at 1.97 and 2.03 Å and 1 V at 2.01 Å", "O2": "2 V at 1.94 and 2.01 Å and 1 W at 1.96 Å", "O3": "2 W at 2.00 and 2.05 Å and 1 V at 2.01 Å", "O4": "1 W at 1.88 Å and 2 V at 2.00 and 2.05 Å"}, "shortest_distances_of_other_pairs_Å": {"V–V": 2.86, "V–W": 2.99, "W–W": 3.7}, "lowest_mixture_of_other_formulas": [{"formula": "V2WO6", "space_group": "P4_2/mnm", "share_of_atoms": 0.75, "formation_energy_eV_per_atom": -2.421, "structure_is_from": "the Materials Project"}, {"formula": "WO2", "space_group": "P4_2/mnm", "share_of_atoms": 0.25, "formation_energy_eV_per_atom": -1.988, "structure_is_from": "the Materials Project"}], "energy_above_that_mixture_meV_per_atom": 29}, "notes_on_the_results": {"notes": ["The crystal's structure is within 0.1 Å of space group Pbcn.", "The crystal's relaxation began in space group P1 with 24 atoms in the primitive cell, and ended within 0.03 Å of the higher symmetry of space group Pna2_1.", "Through its 6 O, V shares edges with 2 V and 1 W, and corners with 6 W. Through its 6 O, W shares an edge with 1 V, and corners with 6 V and 4 W (W–O–W 135°).", "The crystal lies 48 meV per atom above another structure of this formula, one built by analogy with a form of CrWO₄, in space group Cmmm. That structure has a formation energy of −2.332 eV per atom and 10.9 Å³ per atom, and is listed with 6 atoms in its primitive cell. On its own mesh of k-points, that structure's gap is 0.3 eV in r²SCAN+U (a full calculation may find another magnetic order, and a gap that differs by about 1 eV).", "Occupations of the d shells' natural orbitals, out of 1 for each spin, with U = 1 eV on V and 3 eV on W: V, majority 0.94, 0.92, 0.28, 0.27, 0.23 and minority 0.22, 0.20, 0.09, 0.08, 0.07; W, majority 0.91, 0.39, 0.38, 0.37, 0.33 and minority 0.35, 0.33, 0.24, 0.21, 0.18.", "The electrons with a U may settle in several states, and this is the lowest that a search found in this cell.", "The band gap is indirect, from Γ to a point near k = (0.21, 0, 0). At their nearest, the two edges' k-points lie 0.27 Å⁻¹ apart. Both edges of the gap belong to the majority spin. The least direct gap within one spin lies at a point near k = (0.12, 0, 0). Here k is in the reciprocal axes of the conventional cell."]}, "run_times": {"relaxation_and_ground_state": ["The learned potential PET-OMat, first guess at the structure, which DFT may not use (24 atoms): 13 s on 4 vCPUs (AMD EPYC).", "r²SCAN+U single point, 12 runs (spin-polarised): from 20 s (24 atoms, 36 k-points) to 1.8 min (24 atoms, 192 k-points) on 16 vCPUs (AMD EPYC), summing to 10 min.", "r²SCAN+U single point (24 atoms, 80 k-points, light settings): 23 s on 4 vCPUs (AMD EPYC).", "r²SCAN+U search for the lowest filling of the orbitals, 2 runs (24 atoms, 12 k-points, spin-polarised, light settings): 43 s to 5.9 min each on 4 vCPUs (AMD EPYC).", "r²SCAN+U relaxation, 3 runs (24 atoms, spin-polarised): from 77 s (144 k-points, 2 steps) to 2.7 min (72 k-points, 15 steps) on 16 vCPUs, summing to 5.6 min.", "r²SCAN+U single point, 19 runs (spin-polarised, light settings): from 63 s (24 atoms, 80 k-points) to 19 min (96 atoms, 36 k-points) on 16 vCPUs (AMD EPYC), summing to 85 min.", "r²SCAN+U single point, 3 runs (spin-polarised, light settings): from 5.5 min (48 atoms, 48 k-points) to 24 min (96 atoms, 36 k-points) on 32 vCPUs (AMD EPYC), summing to 36 min.", "r²SCAN+U single point, with its SCF unconverged, 3 runs (spin-polarised, light settings): from 10 min (48 atoms, 48 k-points) to 36 min (96 atoms, 36 k-points) on 16 vCPUs (AMD EPYC), summing to 57 min.", "r²SCAN+U relaxation, unconverged (48 atoms, 40 k-points, spin-polarised, 41 steps): 17 min on 16 vCPUs (AMD EPYC).", "r²SCAN+U relaxation, 5 runs (spin-polarised): from 4.6 min (48 atoms, 40 k-points, 10 steps) to 14 min (48 atoms, 90 k-points, 31 steps) on 16 vCPUs (AMD EPYC), summing to 41 min.", "r²SCAN+U single point, 2 runs (48 atoms, spin-polarised): 1.9 min (80 k-points) and 3.0 min (90 k-points) on 16 vCPUs (AMD EPYC).", "r²SCAN+U single point, 2 runs (24 atoms, 24 k-points, spin-polarised, light settings): 20 to 30 s each on 4 vCPUs (AMD EPYC).", "r²SCAN+U single point with band energies, 3 runs (24 atoms, spin-polarised): from 24 s (50 k-points, bands at 19 k-points) to 90 s (144 k-points, bands at 164 k-points) on 16 vCPUs (AMD EPYC), summing to 2.6 min.", "r²SCAN+U+SOC single point with band energies (24 atoms, 50 k-points, bands at 19 k-points): 62 s on 16 vCPUs (AMD EPYC).", "Together these used 79 vCPU-hours."]}}